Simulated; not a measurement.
{"formula": "Zn2InRuO6", "space_group": "C2/c", "property": "effective masses", "method": {"name": "r²SCAN without spin–orbit coupling or phonons, as the bare bands' conductivity masses, averaged over each edge's carriers at 300 K", "program": "The DFT code and BoltzTraP2 26.3.1"}, "notes": ["A carrier's mass is the harmonic mean over directions.", "The distance to the next band is the least at one k-point, among the states within 0.1 eV of the edge.", "The masses are averaged over magnetic domains.", "Spin–orbit coupling on its heavy atoms can change the masses markedly.", "The moments are held in their order, which a real crystal may have lost at 300 K. Another order, even of nearly the same energy, can halve or double a heavy mass.", "The remaining notes are on the crystal's structure and ground state.", "A non-collinear magnetic order, of which none was calculated, may be lower.", "r²SCAN can choose the wrong magnetic order, or give one to a crystal that really has none."], "caution": "Some of these results are doubtful; see the notes after them.", "structure": {"cell": {"a": 9.605, "b": 9.169, "c": 5.449, "beta": 97.62}, "sites": [["Zn", "8f", 0.1819, 0.0942, 0.302], ["In", "4e", 0, 0.4104, 0.25], ["Ru", "4e", 0, 0.773, 0.25], ["O", "8f", 0.1059, 0.2443, 0.0764], ["O", "8f", 0.1126, 0.401, 0.6264], ["O", "8f", 0.1248, 0.0905, 0.6365]], "relaxed_in": "r²SCAN", "starting_structure": "a calculated one from the Alexandria database"}, "values": {"electron_mass_mₑ": 6.0, "electron_masses_by_direction_mₑ": {"along b": 4.5, "at 14° from [101]": 4.7, "at 17° from [10−1]": 15}, "electron_density_of_states_mass_mₑ": 7.0, "effective_density_of_conduction_states_at_300_K_per_cm3": 4.6e+20, "distance_to_the_next_conduction_band_of_its_spin_eV": 0.0, "hole_mass_mₑ": 4.3, "hole_masses_by_direction_mₑ": {"at 3° from c": 2.3, "at 3° from the normal to the bc plane": 4.6, "along b": 21}, "hole_density_of_states_mass_mₑ": 6.2, "effective_density_of_valence_states_at_300_K_per_cm3": 3.9e+20, "distance_to_the_next_valence_band_of_its_spin_eV": 0.01}, "ground_state": {"method": "r²SCAN", "program": "dft", "energy_above_hull_meV_per_atom": 24, "magnetic_order": "antiferromagnetic"}, "notes_on_the_results": {"notes": ["HSE06 puts a band edge in another valley, so the masses may differ from these.", "The gap of these bands, 1.09 eV, is well under HSE06's, 2.39, so their edges may be other states than the real ones, or have other shapes.", "The magnetic cell is twice as large as the crystal's primitive cell. That folds the bands, so the next band can be the same one, brought from another wavevector.", "The remaining notes are on the crystal's structure and ground state.", "Without a U, the gap in r²SCAN of a compound with moments on an open d shell can be several times too narrow.", "The ground state leaves out spin–orbit coupling, which is strong on Ru, and can change or remove the moments, and with them the order and any gap."], "on_the_method": {"known_error": "We have no test on magnets or on bands as narrow as its electrons' and holes', whose masses depend strongly on the functional, and whose real carriers often hop as small polarons."}}, "run_times": {"this_property": ["r²SCAN single point with band energies, 8 runs (40 atoms, 90 k-points, spin-polarised): from 34 s (bands at 2 k-points) to 3.0 min (bands at 160 k-points) on 16 vCPUs (AMD EPYC), summing to 15 min.", "BoltzTraP2, band interpolation and Boltzmann transport (40 atoms, 18 bands, 443 irreducible k-points): 12 s on 4 vCPUs (AMD EPYC).", "Together these used 3.9 vCPU-hours."]}}